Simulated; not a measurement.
{"formula": "CoPdO2", "space_group": "R-3m", "property": "the elastic constants, and the bulk, shear and Young's moduli", "method": {"name": "small strains, starting from the crystal as relaxed in vdW-DF-cx", "program": "VASP 6.6.1", "run_in": "vdW-DF-cx", "as_run": ["VASP strained the relaxed crystal, in vdW-DF-cx."], "by_quantity": ["bulk modulus: vdW-DF-cx, Hill's mean"], "in_general": "The cell is strained slightly along each independent direction, its atoms are relaxed, and the elastic constants are read from the stresses, in the ground state's own method and magnetic order. The moduli are Hill's means for a dense polycrystal at 0 K. They say how a perfect crystal gives at first, and nothing of when it yields or breaks. Our DFT code, VASP or ABINIT gives the forces and stresses, and our own scripts fit the constants to them. Outside our DFT code they also relax the atoms, and they correct VASP's stress for its cutoff."}, "notes": ["VASP strained the relaxed crystal, in vdW-DF-cx."], "structure": {"cell": {"a": 2.819, "c": 17.72}, "sites": [["Co", "3a", 0, 0, 0], ["Pd", "3b", 0, 0, 0.5], ["O", "6c", 0, 0, 0.3875]], "relaxed_in": "vdW-DF-cx", "starting_structure": "a calculated one from the Materials Project"}, "values": {"bulk_modulus_in_GPa": 226, "shear_modulus_in_GPa": 89, "Young's_modulus_in_GPa": 237}, "notes_on_the_results": {"notes": ["Elastic constants in GPa (atoms relaxed under strains of about 2%, x along a and y in the plane of a and b): C₁₁ = 334, C₁₂ = 134, C₁₃ = 149, C₃₃ = 564, C₄₄ = 58.2, C₁₄ = −5.4.", "A polycrystal, by Hill's mean: bulk modulus 226 GPa, shear modulus 89.3 GPa, Young's modulus 237 GPa, Poisson's ratio 0.33."]}, "run_times": {"this_calculation": ["The learned potential PET-OMat, finite-difference Hessian to precondition DFT's relaxation, 4 runs (4 atoms): 12 s each on 4 vCPUs (AMD EPYC), summing to 48 s.", "VASP, vdW-DF-cx relaxation in a fixed cell for the elastic constants, 4 runs (4 atoms, 26×26×26 k-mesh, 3 steps): 1.8 to 2.0 h each on 16 vCPUs (AMD EPYC), summing to 7.9 h.", "Together these used 126 vCPU-hours."]}}